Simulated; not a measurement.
{"subject": "Diffusion of one Cu adatom at a B step (with a triangular microfacet), with Co in every second site of its edge, of Cu(111)", "series": ["Cu adatoms at a B step (with a triangular microfacet) of Cu(111), with a solute in its edge, in which the solute changes"], "substrate": "The cell has Co₂Cu₉₄ and one adatom, in 10.08 × 11.82 Å at 90°, and is 24.2 Å high. It was cut from the fcc crystal (a = 3.564 Å in PBEsol), with close-packed rows along x, and its lowest 48 atoms are held. The slab is the vicinal (3 3 2) face, whose straight steps have no kinks and lie only five or six rows apart. The added element's arrangement is a chosen model, and wasn't compared with others, such as mixed, clustered or misfitted ones. In PBEsol the slab's moments of over 0.3 μB are of both signs. The clean slab was relaxed in each semilocal method, also from one random shake, which found nothing lower by over 0.02 eV. No other reconstruction was tried, whatever the real face does.", "method": {"PBEsol": "Plane-wave PAW in the DFT code, with a cutoff of 420 eV (the middle of a smooth one), 3 × 3 k-points centred on Γ, Gaussian smearing of 0.15 eV extrapolated to zero, and a dipole correction. Spin is collinear, with a free moment. Each site and saddle is converged to 0.03 eV/Å on DFT's own forces, and each saddle's DFT curvature along its path is negative or nearly zero, unless a doubt says otherwise. Forces had an SCF tolerance of 1e-6 eV an atom, which is looser than the default. Each energy had the default, and the program's search for lower electronic states. In a magnetic slab that search keeps the order of the slab's moments.", "r²SCAN+rVV10": "Converged in the same way at its own lattice constant (-0.1%), with a cutoff of 510 eV. PBEsol's points didn't give its barriers, so it had a search of its own, from those paths.", "RPBE": "Converged in the same way at its own lattice constant (+3.1%), with a cutoff of 420 eV. Its points began at PBEsol's, and it had no search of its own for other sites or paths.", "search": "The learned potential PET-OMat-S v1.0.0 and then PET-MAD-S v1.6.0, corrected to this case's 80 PBEsol points, proposed the structures. From 34 unlike places it found 14 sites and traced 14 paths between sites, and 5 exchanges with one surface atom, of which DFT followed the lowest if it came within about 0.6 eV of the hops. Every energy here is DFT's, but which sites a saddle joins, and the stability of each point in other directions, rest on that corrected potential.", "left_out": "The energies have no zero-point or thermal part, and no spin–orbit coupling. The cell is neutral, and the surface has no defects but those named."}, "known_errors": ["Against 5 measured barriers along steps, r²SCAN+rVV10's median error is 35% (0.27 eV), and against 10 measured Ehrlich–Schwoebel barriers it is 0.15 eV (120% of their mean size), with 0.68 eV the worst. PBEsol's are 39% and 136%, and RPBE's 30% and 98%. Always guessing the median measured value would err by 18% and 0.05 eV (44%), so both miss our marks. It was noticed afterwards that one measured descent probably counts from a trap at the step's brink. Counted so, r²SCAN+rVV10's median error falls to 0.10 eV (85%), which still misses. Real steps have kinks, at which descent can be easier. On flat faces, mostly of metals, r²SCAN+rVV10's barriers have a median error of 26% against 87 measurements, which misses our mark of 20%.", "Against 26 measured adsorption energies of metal atoms, nearly all on metals, r²SCAN+rVV10's median error is 26% (0.53 eV; always guessing the measured median gives 15%), and it binds too strongly in 21. That misses our mark of 10%.", "A harder search from other starts, begun on another potential, was made for 7 random cases of this sort (1 slower one had not ended, and may do worse). It changed none of 27 barriers by over 0.03 eV, and 1 more had a value in only one of the searches. Rearranged structures are only met by chance, and it met one over 0.1 eV below the usual search's lowest in none of those cases.", "In 4 random cases at steps, one more layer with a finer k-mesh and more vacuum changed barriers by a mean of 0.02 eV (4% of their mean size) and at most 0.05 eV, and adsorption energies by a mean of 0.01 eV (1% or less of their mean size) and at most 0.01 eV. It changed one case's Ehrlich–Schwoebel barriers by more, from +0.09 to -0.06 eV by a hop, and from -0.07 to -0.16 by exchange. Wider terraces weren't tried. "], "meanings": "An adsorption energy is from the clean slab and the free atom, and is negative where the atom binds. The terrace's hop runs along the step, between the first and second rows behind the edge's own. A barrier for descending counts from the lowest site at the brink, or from the terrace's if the brink has none. An Ehrlich–Schwoebel barrier is the descent's saddle less that of the terrace's hop. In an exchange the adatom takes the place of an atom of the edge, and pushes it out to the step's foot. Exchange on the terrace and along the foot isn't covered, though on some (100) faces it is the terrace's easier move.", "doubts": ["Some of these results are doubtful; see the notes after them."], "energies_eV": {"barrier for hopping on the terrace": {"PBEsol": 0.064, "r²SCAN+rVV10": 0.067, "RPBE": 0.059}, "barrier for hopping along the step's foot": {"PBEsol": 0.385, "r²SCAN+rVV10": 0.405, "RPBE": 0.306}, "barrier for descending by a hop": {"PBEsol": 0.44, "r²SCAN+rVV10": 0.474, "RPBE": 0.308}, "Ehrlich–Schwoebel barrier, by a hop": {"PBEsol": 0.255, "r²SCAN+rVV10": 0.36, "RPBE": 0.145}, "barrier for descending by exchange": {"PBEsol": 0.191, "r²SCAN+rVV10": 0.08, "RPBE": 0.145}, "Ehrlich–Schwoebel barrier, by exchange": {"PBEsol": 0.005, "r²SCAN+rVV10": -0.034, "RPBE": -0.018}, "energy at the step's foot, from the terrace": {"PBEsol": -0.79, "r²SCAN+rVV10": -0.734, "RPBE": -0.579}, "adsorption energy at the step's foot": {"PBEsol": -3.864, "r²SCAN+rVV10": -3.96, "RPBE": -2.87}}, "agreement_between_methods": ["The barrier for hopping along the step's foot spans 0.099 eV among these 3 methods, or 27% of their mean size.", "The adsorption energy at the step's foot spans 1.090 eV among these 3 methods, or 31% of their mean size.", "Of descent by a hop and descent by exchange, descent by exchange is lower in PBEsol, r²SCAN+rVV10 and RPBE."], "rates_per_second": {"about": "At 25, 100, 250 and 400 °C, for crossing one copy of that saddle from the site that its barrier counts from, by transition-state theory with no tunnelling or recrossing. Every method takes PBEsol's prefactors, which treat the adatom alone, on a held slab, as a quantum harmonic oscillator. The prefactors haven't been checked against measurements, and an error of 0.1 eV in a barrier changes a rate 49-fold at 25 °C and 5.6-fold at 400 °C.", "hopping on the terrace": {"prefactor": "2.1e12, 2.1e12, 2.1e12, 2.1e12 (from vibrations of 2.7, 2.8 and 5.8 THz at the site, and 3.6 and 5.8 THz across the saddle)", "note": "The barrier is under 3 kT from 25 °C in PBEsol, r²SCAN+rVV10 and RPBE. The motion is then no longer by separate hops, and the rate is only a scale.", "PBEsol": "1.7e11, 2.8e11, 5.0e11, 6.8e11", "r²SCAN+rVV10": "1.5e11, 2.6e11, 4.7e11, 6.5e11", "RPBE": "2.1e11, 3.3e11, 5.6e11, 7.4e11", "fastest_over_slowest": "1.4, 1.3, 1.2, 1.1"}, "hopping along the step's foot": {"prefactor": "2.3e12, 2.3e12, 2.3e12, 2.3e12 (from vibrations of 2.8, 4.4 and 5.3 THz at the site, and 4.9 and 5.6 THz across the saddle)", "PBEsol": "7.2e5, 1.5e7, 4.5e8, 3.0e9", "r²SCAN+rVV10": "3.3e5, 7.9e6, 2.9e8, 2.2e9", "RPBE": "1.6e7, 1.7e8, 2.6e9, 1.2e10", "fastest_over_slowest": "47, 22, 9, 5.5"}, "descending by a hop": {"prefactor": "2.0e12, 2.0e12, 2.0e12, 2.0e12 (from vibrations of 2.4, 2.9 and 5.9 THz at the site, and 3.5 and 5.6 THz across the saddle)", "PBEsol": "7.4e4, 2.3e6, 1.2e8, 1.0e9", "r²SCAN+rVV10": "2.0e4, 8.0e5, 5.5e7, 5.7e8", "RPBE": "1.3e7, 1.4e8, 2.2e9, 9.9e9", "fastest_over_slowest": "6.4e2, 1.7e2, 40, 17"}, "descending by exchange": {"prefactor": "2.1e12, 2.1e12, 2.1e12, 2.1e12 (assumed to be that for hopping on the terrace, so these rates may be tenfold off or more)", "note": "The barrier is under 3 kT from 100 °C in r²SCAN+rVV10, and from 400 °C in RPBE. The motion is then no longer by separate hops, and the rate is only a scale.", "PBEsol": "1.2e9, 5.4e9, 3.0e10, 7.6e10", "r²SCAN+rVV10": "9.2e10, 1.7e11, 3.5e11, 5.2e11", "RPBE": "7.3e9, 2.3e10, 8.3e10, 1.7e11", "fastest_over_slowest": "75, 32, 12, 6.8"}}, "sites_and_saddles_in_PBEsol": {"terrace site": {"nearest_neighbours_A": "1 Cu at 2.34, 2 Cu at 2.35", "distance_beyond_the_edge's_row_A": -2.88, "height_over_the_edge's_row_A": 1.88, "most_displaced_atom_of_the_slab": "Cu, by 0.04 Å", "adatom's_Bader_charge_e": 0.04, "adatom's_Hirshfeld_moment_muB_along_the_top_layer's": 0.01, "change_in_the_work_function_eV": -0.26, "atoms_around_the_adatom_A": "Cu 0.00 0.00 0.00; Cu 0.00 -1.11 -2.06; Cu 1.29 1.07 -1.65; Cu -1.29 1.07 -1.65; Cu 2.51 -1.07 -2.01; Cu -2.51 -1.07 -2.01; Cu 0.00 3.15 -1.34; Cu 1.26 0.01 -3.92; Cu -1.26 0.01 -3.92; Cu 0.00 2.17 -3.56"}, "saddle on the terrace": {"energy_over_the_terrace_site_eV": 0.064, "nearest_neighbours_A": "2 Cu at 2.29, 1 Cu at 2.70, 1 Cu at 2.74", "distance_beyond_the_edge's_row_A": -3.22, "height_over_the_edge's_row_A": 1.86, "most_displaced_atom_of_the_slab": "Cu, by 0.12 Å", "adatom's_Bader_charge_e": 0.04, "adatom's_Hirshfeld_moment_muB_along_the_top_layer's": 0.0, "change_in_the_work_function_eV": -0.25, "adatom's_rough_share_of_the_motion_along_the_path": 0.98, "atoms_around_the_adatom_A": "Cu 0.00 0.00 0.00; Cu 0.70 -0.79 -2.03; Cu -0.65 1.47 -1.64; Cu -1.81 -0.73 -1.87; Cu 1.85 1.34 -1.50; Cu -0.59 -2.88 -2.33; Cu -3.14 1.40 -1.57; Co 0.65 3.50 -1.32; Cu 3.19 -0.75 -1.96; Cu -0.60 0.35 -3.86; Cu 1.93 -2.89 -2.34"}, "site at the brink": {"energy_over_the_terrace_site_eV": -0.121, "nearest_neighbours_A": "1 Co at 2.30, 2 Cu at 2.38", "distance_beyond_the_edge's_row_A": -1.23, "height_over_the_edge's_row_A": 1.86, "most_displaced_atom_of_the_slab": "Co, by 0.05 Å", "adatom's_Bader_charge_e": 0.0, "adatom's_Hirshfeld_moment_muB_along_the_top_layer's": -0.03, "change_in_the_work_function_eV": -0.21, "atoms_around_the_adatom_A": "Cu 0.00 0.00 0.00; Co 0.00 1.54 -1.71; Cu 1.27 -0.59 -1.92; Cu -1.28 -0.59 -1.92; Cu 2.50 1.52 -1.58; Cu -2.50 1.52 -1.58; Cu 0.00 -2.71 -2.29; Cu 0.00 0.55 -3.85"}, "saddle of the descent by a hop": {"energy_over_the_terrace_site_eV": 0.319, "nearest_neighbours_A": "1 Co at 2.27, 1 Cu at 2.31", "distance_beyond_the_edge's_row_A": 1.0, "height_over_the_edge's_row_A": 1.58, "most_displaced_atom_of_the_slab": "Co, by 0.05 Å", "adatom's_Bader_charge_e": -0.02, "adatom's_Hirshfeld_moment_muB_along_the_top_layer's": 0.09, "change_in_the_work_function_eV": -0.16, "adatom's_rough_share_of_the_motion_along_the_path": 0.98, "atoms_around_the_adatom_A": "Cu 0.00 0.00 0.00; Co 1.21 -0.73 -1.78; Cu -1.39 -0.70 -1.71; Cu -0.09 -2.80 -2.02; Cu -0.09 0.50 -3.46; Cu 3.69 -0.71 -1.73"}, "saddle of the descent by exchange": {"energy_over_the_terrace_site_eV": 0.069, "nearest_neighbours_A": "1 Cu at 2.28, 1 Cu at 2.31, 1 Cu at 2.48, 1 Co at 2.63", "distance_beyond_the_edge's_row_A": -0.81, "height_over_the_edge's_row_A": 1.56, "most_displaced_atom_of_the_slab": "Cu, by 0.70 Å", "adatom's_Bader_charge_e": -0.02, "adatom's_Hirshfeld_moment_muB_along_the_top_layer's": 0.03, "change_in_the_work_function_eV": -0.14, "adatom's_rough_share_of_the_motion_along_the_path": 0.29, "atoms_around_the_adatom_A": "Cu 0.00 0.00 0.00; Cu -0.42 1.77 -1.38; Cu 0.96 -1.15 -1.76; Cu -1.55 -1.01 -1.65; Co 1.99 0.99 -1.40; Co -2.81 1.06 -1.45; Cu -0.33 0.14 -3.53; Cu -0.34 -3.20 -2.09; Cu 3.44 -1.04 -1.70; Cu 0.95 2.29 -3.23"}, "site at the step's foot": {"energy_over_the_terrace_site_eV": -0.79, "nearest_neighbours_A": "1 Cu at 2.35, 1 Cu at 2.44, 1 Co at 2.44, 1 Cu at 2.46, 1 Cu at 2.47", "distance_beyond_the_edge's_row_A": 2.13, "height_over_the_edge's_row_A": -0.06, "most_displaced_atom_of_the_slab": "Cu, by 0.10 Å", "adatom's_Bader_charge_e": -0.02, "adatom's_Hirshfeld_moment_muB_along_the_top_layer's": 0.02, "change_in_the_work_function_eV": 0.0, "atoms_around_the_adatom_A": "Cu 0.00 0.00 0.00; Cu -0.04 -0.94 -2.16; Cu 1.23 1.24 -1.70; Co 1.21 -2.09 -0.36; Cu -1.30 -2.07 -0.28; Cu -1.30 1.23 -1.70; Cu 2.48 -0.89 -2.06; Cu -2.57 -0.90 -2.07; Cu -0.04 3.35 -1.35; Cu 1.22 -3.10 -2.52; Cu 1.22 0.12 -4.01; Cu -1.31 -3.10 -2.51"}, "saddle along the step's foot": {"energy_over_the_terrace_site_eV": -0.405, "nearest_neighbours_A": "2 Cu at 2.29, 2 Cu at 2.53", "distance_beyond_the_edge's_row_A": 2.09, "height_over_the_edge's_row_A": -0.06, "most_displaced_atom_of_the_slab": "Cu, by 0.20 Å", "adatom's_Bader_charge_e": 0.04, "adatom's_Hirshfeld_moment_muB_along_the_top_layer's": 0.0, "change_in_the_work_function_eV": -0.04, "adatom's_rough_share_of_the_motion_along_the_path": 0.91, "atoms_around_the_adatom_A": "Cu 0.00 0.00 0.00; Cu 0.00 -2.27 -0.26; Cu 0.00 1.36 -1.84; Cu -1.24 -0.87 -2.02; Cu 1.24 -0.87 -2.02; Co -2.48 -2.08 -0.32; Co 2.48 -2.08 -0.32; Cu -2.50 1.24 -1.68; Cu 2.50 1.24 -1.68; Cu -1.27 3.39 -1.36; Cu 1.27 3.39 -1.36; Cu 0.00 -3.09 -2.52; Cu 0.00 0.14 -4.01"}}, "clean_surface": {"work_function_eV": {"PBEsol": 4.74, "r²SCAN+rVV10": 4.71, "RPBE": 4.41}, "largest_Hirshfeld_moment_of_an_atom_muB": {"PBEsol": 1.67, "r²SCAN+rVV10": 1.92, "RPBE": 1.82}}, "free_atom": {"moment_muB": {"PBEsol": 1.0, "r²SCAN+rVV10": 1.0, "RPBE": 1.0}}, "notes_on_the_results": {"doubts": ["The separate search in r²SCAN+rVV10 gave a lower barrier for descending by exchange. Its saddle isn't quite PBEsol's, so the difference may be a missed path's, and not the functional's."]}, "run_times": ["r²SCAN+rVV10 relaxation of a bulk metal in the DFT code (1 atoms): 8 s on 8 vCPUs (AMD EPYC).", "r²SCAN+rVV10 relaxation of a clean slab (96 atoms): 5,992 s on 16 vCPUs (AMD EPYC).", "PBEsol relaxation of a bulk metal in the DFT code (1 atoms): 7 s on 8 vCPUs (AMD EPYC).", "PBEsol relaxation of a clean slab, 2 runs (96 atoms): 180 to 1,031 s each on 16 vCPUs (AMD EPYC).", "search for sites and paths on the learned potential PET-OMat-S v1.0.0 (97 atoms): 505 s on 8 vCPUs (AMD EPYC).", "PBEsol single points that steer the search in the DFT code, 18 runs (97 atoms): 161 to 543 s each on 16 vCPUs (AMD EPYC, Intel Xeon).", "search for sites and paths on the learned potential PET-MAD-S v1.6.0, corrected to the DFT points so far, 7 runs (97 atoms): 387 to 739 s each on 16 vCPUs (AMD EPYC).", "PBEsol points that settle a minimum, and its search for lower states, in the DFT code, 11 runs (97 atoms): 733 to 1,753 s each on 16 vCPUs (AMD EPYC).", "PBEsol points that settle a saddle, and its search for lower states, in the DFT code, 11 runs (97 atoms): 813 to 2,463 s each on 16 vCPUs (AMD EPYC).", "search for sites and paths on the learned potential PET-MAD-S v1.6.0, corrected to the DFT points so far, 5 runs (97 atoms): 431 to 1,026 s each on 8 vCPUs (AMD EPYC, Intel Xeon).", "PBEsol single point of a clean slab, with the search for lower states, in the DFT code (96 atoms): 1,446 s on 16 vCPUs (AMD EPYC).", "PBEsol states of a free atom in the DFT code (1 atoms): 11 s on 8 vCPUs (AMD EPYC).", "PBEsol single points for the adatom's vibrations in the DFT code, 6 runs (97 atoms): 582 to 702 s each on 16 vCPUs (AMD EPYC).", "r²SCAN+rVV10 single point of a clean slab, with the search for lower states, in the DFT code (96 atoms): 9,358 s on 16 vCPUs (Intel Xeon).", "r²SCAN+rVV10 states of a free atom in the DFT code (1 atoms): 30 s on 8 vCPUs (AMD EPYC).", "r²SCAN+rVV10 points that settle a saddle, and its search for lower states, in the DFT code, 9 runs (97 atoms): 2,184 to 4,207 s each on 32 vCPUs (AMD EPYC, Intel Xeon).", "r²SCAN+rVV10 points that settle a minimum, and its search for lower states, in the DFT code, 3 runs (97 atoms): 2,193 to 4,929 s each on 32 vCPUs (AMD EPYC).", "r²SCAN+rVV10 single points that steer the search in the DFT code, 13 runs (97 atoms): 426 to 3,245 s each on 16 vCPUs (AMD EPYC, Intel Xeon).", "r²SCAN+rVV10 points that settle a minimum, and its search for lower states, in the DFT code, 10 runs (97 atoms): 1,660 to 8,196 s each on 16 vCPUs (AMD EPYC, Intel Xeon, Intel Xeon 6975P-C).", "r²SCAN+rVV10 points that settle a saddle, and its search for lower states, in the DFT code, 4 runs (97 atoms): 3,086 to 4,936 s each on 16 vCPUs (AMD EPYC, Intel Xeon).", "RPBE relaxation of a bulk metal in the DFT code (1 atoms): 6 s on 8 vCPUs (AMD EPYC).", "RPBE relaxation of a clean slab, 2 runs (96 atoms): 197 to 1,354 s each on 16 vCPUs (AMD EPYC).", "RPBE single point of a clean slab, with the search for lower states, in the DFT code (96 atoms): 1,558 s on 16 vCPUs (AMD EPYC).", "RPBE states of a free atom in the DFT code (1 atoms): 11 s on 8 vCPUs (AMD EPYC).", "RPBE points that settle a saddle, and its search for lower states, in the DFT code, 9 runs (97 atoms): 1,106 to 2,794 s each on 16 vCPUs (AMD EPYC, Intel Xeon).", "RPBE points that settle a minimum, and its search for lower states, in the DFT code, 3 runs (97 atoms): 915 to 1,766 s each on 16 vCPUs (AMD EPYC)."]}